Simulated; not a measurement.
{"formula": "Zn4Te3Se", "space_group": "P-43m", "property": "infrared spectrum", "method": {"name": "r²SCAN+rVV10, from the harmonic vibrations at Γ and the Born charges, with the response to a field in r²SCAN", "program": "dft", "known_error": "In our tests of r²SCAN on 200 measured infrared and Raman lines of 41 crystals, half of the frequencies were within 1.6% and nine in ten within 7%, soft ones worst, but no intensity was compared with a measurement."}, "notes": ["By symmetry, the optical modes are A1 + E, seen in Raman spectra alone; 4T2, seen in both Raman and infrared spectra; and 2T1, seen in neither.", "The lines are at their harmonic, transverse frequencies. Stability away from Γ wasn't calculated. Intensities are areas, averaged over directions and for a mole of the formula as it's written. A relative one has the largest as 100, and is null where symmetry forbids the line. Only the main shares of the kinetic energy are given. A line with no motion named may still stretch bonds.", "The values leave out spin–orbit coupling.", "The remaining notes are on the crystal's structure and ground state.", "The gap in r²SCAN+rVV10 is typically 20 to 30% too narrow, by our tests.", "With spin–orbit coupling a gap in r²SCAN+rVV10 is usually too narrow, so it needn't be nearer the real one than the gap without."], "caution": "Some of these results are doubtful; see the notes after them.", "structure": {"cell": {"a": 5.974}, "sites": [["Zn", "4e", 0.2406, 0.2406, 0.2406], ["Te", "3c", 0, 0.5, 0.5], ["Se", "1a", 0, 0, 0]], "relaxed_in": "r²SCAN+rVV10", "starting_structure": "an ordered model of a disordered alloy, made by putting other elements into a structure from the Materials Project or the Crystallography Open Database and relaxing it with the learned potential PET-OMat"}, "values": {"infrared_active_lines": 4, "strongest_line_cm-1": 184, "its_intensity_km_per_mol": 606, "total_intensity_km_per_mol": 1190, "highest_polar_longitudinal_frequency_cm-1": 218, "lines": [{"frequency_cm-1": 58, "symmetry": "T1", "relative_intensity": null, "raman_active": false, "kinetic_energy": "Te 54%, Zn 46%"}, {"frequency_cm-1": 58, "symmetry": "T2", "relative_intensity": 0, "raman_active": true, "kinetic_energy": "Zn 54%, Te 30%, Se 16%"}, {"frequency_cm-1": 157, "symmetry": "T2", "relative_intensity": 3, "raman_active": true, "kinetic_energy": "Te 76%, Se 18%"}, {"frequency_cm-1": 182, "symmetry": "T1", "relative_intensity": null, "raman_active": false, "kinetic_energy": "Zn 54%, Te 46%", "motion": "stretches Zn–Te"}, {"frequency_cm-1": 184, "symmetry": "A1", "relative_intensity": null, "raman_active": true, "kinetic_energy": "Zn 100%", "motion": "stretches Zn–Se"}, {"frequency_cm-1": 184, "symmetry": "T2", "relative_intensity": 100, "raman_active": true, "kinetic_energy": "Zn 62%, Te 38%", "motion": "stretches Zn–Te"}, {"frequency_cm-1": 188, "symmetry": "E", "relative_intensity": null, "raman_active": true, "kinetic_energy": "Zn 100%", "motion": "stretches Zn–Te"}, {"frequency_cm-1": 191, "symmetry": "T2", "relative_intensity": 94, "raman_active": true, "kinetic_energy": "Se 54%, Zn 43%", "motion": "stretches Zn–Se"}]}, "ground_state": {"method": "r²SCAN+rVV10", "program": "dft", "energy_above_hull_meV_per_atom": 18, "magnetic_order": "none"}, "notes_on_the_results": {"notes": ["The second strongest line, at 191 cm⁻¹, is 94% as strong as the strongest, so a small error could make them change places.", "The Born charges, as means over directions and each element's atoms, are 2.02 for Zn, −1.92 for Te and −2.34 for Se. A flat surface's strongest phonon polariton, at which the permittivity is −1, lies at 215 cm⁻¹."]}, "run_times": {"this_property": ["r²SCAN+rVV10 finite-difference Γ-point phonons with their ground state (8 atoms, 5×5×5 k-mesh): 26 s on 16 vCPUs (AMD EPYC).", "r²SCAN DFPT permittivity and Born charges with their ground state (8 atoms, 5×5×5 k-mesh, 5×5×5 k-mesh for the density and further k-points of its own for the field's response): 55 s on 4 vCPUs (AMD EPYC).", "Together these used 11 vCPU-minutes."]}}